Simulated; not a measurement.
{"formula": "BaTiSi3O9", "space_group": "P-6c2", "property": "relaxed structure and ground state", "method": {"name": "PBE+D3", "program": "dft", "in_general": "The crystal is relaxed with density functional theory in a plane-wave PAW code, using PBE+D3, with spin. That is PBE, a GGA functional, with the D3(BJ) correction for dispersion forces. DFT starts from a learned potential's guess (PET-MAD or PET-OMat) where that lies near the starting structure, and from the starting structure too where the guess goes far. A few collinear magnetic orders are tried wherever a moment survives, and the relaxation keeps the starting symmetry unless such an order lowers it. All this is at 0 K, for perfectly ordered crystals, without zero-point energy, spin–orbit coupling or a Hubbard U."}, "structure": {"cell": {"a": 6.663, "c": 9.837}, "sites": [["Ba", "2a", 0, 0, 0], ["Ti", "2c", "1/3", "2/3", 0], ["Si", "6k", 0.4469, 0.0441, 0.25], ["O", "6k", 0.4103, 0.2726, 0.25], ["O", "12l", 0.0969, 0.4189, 0.1125]], "relaxed_in": "PBE+D3", "starting_structure": "a measured one from the Crystallography Open Database", "before_relaxation": {"space_group": "P-6c2", "cell": {"a": 6.641, "c": 9.759}, "sites": [["Ba", "2a", 0, 0, 0], ["Ti", "2c", "1/3", "2/3", 0], ["Si", "6k", 0.4484, 0.0439, 0.25], ["O", "6k", 0.4132, 0.2726, 0.25], ["O", "12l", 0.0969, 0.4213, 0.1128]]}}, "values": {"volume_Å3_per_atom": 13.51, "density_g_per_cm3": 3.63, "formation_energy_eV_per_atom": -2.98, "band_gap_eV": 3.23, "least_direct_gap_eV": 3.27, "magnetic_order": "none"}, "measured": ["Measured at an unlisted temperature: a = 6.641 Å and c = 9.759 Å (Fischer, Zeitschrift für Kristallographie 129, 222, 1969; COD 9008168). The relaxed volume is 1.5% larger. In the measured cell, the relaxed fractional coordinates put every atom within 0.02 Å of its measured place."], "notes_on_the_results": {"notes": ["Relaxed BaTiSi₃O₉: space group P-6c2, 28 atoms in the primitive cell, 13.51 Å³ per atom, 3.63 g/cm³", "Neighbours: Ba has 12 O (6 at 2.76 and 6 at 3.44 Å). Ti has 6 O at 1.96 Å [TiO₆ octahedron]. Si has 4 O (2 at 1.62, 1 at 1.65 and 1 at 1.66 Å) [SiO₄ tetrahedron, angles 105 to 113°]. O1 has 2 Si at 1.65 and 1.66 Å (132° apart) and 2 Ba at 3.44 Å. O2 has 1 Si at 1.62 Å, 1 Ti at 1.96 Å (Si–O–Ti 136°) and 1 Ba at 2.76 Å. The shortest Si–Si distance is 3.02 Å, Ti–Si 3.32 Å, Ba–Si 3.76 Å and Ba–Ti 3.85 Å.", "Formation energy: −2.980 eV per atom, from bcc Ba (space group Im-3m), ω-Ti (space group P6/mmm; PBE+D3 puts this form 15 meV per atom lower than hcp Ti), Si (space group Fd-3m) and O₂ molecules.", "Magnetism: no moments survive from a start with parallel spins.", "Band gap (PBE+D3): 3.23 eV, indirect, from K to Γ. The least direct gap is 3.27 eV, at M."]}, "run_times": {"this_calculation": ["PBE+D3 single point, 2 runs (28 atoms): 17 s (48 k-points, spin-polarised) and 20 s (144 k-points) on 4 vCPUs (AMD EPYC).", "PBE+D3 relaxation (28 atoms, 48 k-points, 6 steps): 15 s on 4 vCPUs (AMD EPYC).", "PBE+D3 single point with band energies (28 atoms, 48 k-points, bands at 49 k-points): 17 s on 16 vCPUs (AMD EPYC).", "PBE+D3 single point with band energies (28 atoms, 48 k-points, bands at 19 k-points): 16 s on 4 vCPUs (AMD EPYC).", "s-dftd3, D3 dispersion energies at several volumes (28 atoms): 1 s on 4 vCPUs (AMD EPYC).", "Together these used 9.1 vCPU-minutes."]}}